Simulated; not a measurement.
{"formula": "Nb6CP2", "space_group": "P2_1/c", "property": "Bader charges", "method": {"name": "r²SCAN, with Bader's analysis of the density", "program": "our DFT code", "known_error": "In our tests on over 100 crystals, our DFT code's and VASP's mean charges of an element differed by 0.01 e in the median, and by about 0.3 e at most, in perchlorates, where our DFT code's match a calculation with all the electrons."}, "notes": ["Sites are numbered by element in the order of the structure's list, and are given only where an element's atoms differ by 0.05 e or more.", "A Bader charge is not an oxidation state: in a salt it's usually smaller, and in an alloy it also counts how the atoms share the space.", "Our own script averages the atoms' charges, and gives any maximum of the density on a bond between two like atoms of a non-metal or metalloid to those atoms.", "Electrons between the atoms, as in an electride, count as an atom's unless the density has a maximum there."], "values": {"mean_charges_e": {"Nb": 0.88, "C": -1.8, "P": -1.74}, "charges_of_unlike_sites_e": {"Nb1": 0.93, "Nb2": 0.83, "Nb3": 0.88}, "mean_basin_volumes_Å3": {"Nb": 15.3, "C": 10.8, "P": 17.9}}, "structure": {"cell": {"a": 5.487, "b": 6.336, "c": 9.614, "beta": 124.07}, "sites": [["Nb", "4e", 0.1175, 0.0245, 0.2572], ["Nb", "4e", 0.2087, 0.6895, 0.0562], ["Nb", "4e", 0.3916, 0.1745, 0.0531], ["C", "2a", 0, 0, 0], ["P", "4e", 0.3136, 0.1173, 0.7511]], "relaxed_in": "r²SCAN", "starting_structure": "a calculated one from the Alexandria database"}, "ground_state": {"method": "r²SCAN", "program": "our DFT code", "energy_above_hull_meV_per_atom": 80, "magnetic_order": "none"}, "run_times": {"this_property": ["Our DFT code, r²SCAN single point with Bader charges (18 atoms, 336 k-points): 15 s on 16 vCPUs (AMD EPYC)."]}}